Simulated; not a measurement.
{"material": "amorphous SiO₂/largely crystalline HfO₂ with an oxide layer of 75% Rb and 25% Y", "family": "dipole layers between amorphous silica and largely crystalline hafnia", "design": {"dopant": "Rb", "codopant": "Y", "share": 25}, "added_cations_1e14_per_cm2": {"Rb": 5.44, "Y": 1.81}, "method": "Learned potentials made this structure. NEP89 quenched the two films, and PET-MAD relaxed them, and then, with every mass set to 25 u, melted the middle of the stack at 5000 K, held it at 3200 K for 4.5 ps, cooled it to 1400 K in 9 ps and then to 100 K, and relaxed it. r²SCAN at 500 eV (PAW, Γ point, dipole correction) then relaxed it for up to 12 steps, towards 0.12 eV/Å. Atoms tagged 0 stayed where the potentials put them, and those tagged 2 moved as one body. The undoped stacks' and crystalline oxides' values were calculated beforehand in the DFT code, with the same PAW files. A threshold shift is the vacuum step of a blank, which is the same stack with a layer of HfO₂, less this stack's.", "check_against_measurements": "This method missed its check: for six elements, differences between mean shifts were 0.32 V off, where 0.25 was allowed and predicting no change gives 0.44. That supports a large change's direction, and not its size. The other quantities are unchecked. No measured shift was compared for Rb. Measured with Y alone, in other stacks: −0.14 V for 0.1 nm of its oxide, and −0.22 V for 0.7 nm (Zheng et al., IEEE Transactions on Electron Devices, 2022).", "limits": "There is no silicon channel, gate metal or fixed charge, and the layer was put at the interface by hand. The potentials have no explicit long-range electrostatics. PET-MAD's energies favour large dipoles more than r²SCAN's do, so it probably exaggerates differences between layers. The slab's free faces can set its gap. The melt's height is fixed by an assumed volume for each oxide, which the added thickness mostly repeats.", "note": "This is one small glass. Its step scatters from glass to glass by 0.6 to 1.2 V, depending on the layer, so only the mean of many is a prediction. A state's shares are as the DFT code divides it among the atoms, and another division would give other shares.", "zero_of_the_shifts": "The blank only adds HfO₂ to HfO₂, which should shift nothing, yet its vacuum step lies 0.26 ± 0.05 V from that of the stack with no layer, for an unknown cause. So the zero of these shifts is unsure by about that much, and those from the blank were mostly more negative than the measured ones.", "threshold_shift_of_all_cells_V": {"mean": -1.668, "standard_error": 0.107, "cells": 122, "mean_from_the_stack_with_no_layer": -1.406}, "r2SCAN": {"vacuum_step_hafnia_less_silica_eV": -0.212, "slab_gap_eV": 4.126, "highest_filled_state_shares": {"O": 0.94, "Si": 0.0, "Hf": 0.03, "Rb": 0.01, "Y": 0.01}, "lowest_empty_state_shares": {"O": 0.61, "Si": 0.12, "Hf": 0.04, "Rb": 0.2, "Y": 0.03}, "threshold_shift_V": -1.17, "largest_force_left_eV_per_angstrom": 0.111, "dopants": {"Rb": {"effective_coordination_number": 6.05, "oxygen_bond_angstrom": 2.978, "share_of_its_oxygens_on_Si": 0.69, "share_of_its_oxygens_on_Hf": 0.31}, "Y": {"effective_coordination_number": 5.69, "oxygen_bond_angstrom": 2.268, "share_of_its_oxygens_on_Si": 0.08, "share_of_its_oxygens_on_Hf": 0.92}}, "Si_O_Si_bridges": 46, "oxygens_on_one_Si": 4, "O_O_bonds": 0}, "structure_from_the_learned_potentials": {"cell_angstrom": [10.5, 10.5, 30.0], "elements": "O O O O O O O O Si O Si O O O Si O Si O O Si O Si O O Si Si Si O O O Si O O O Si O Si O O O Si O O O O O O O O Si Si Si Si O Si O O O O Si O O Si O Si O Si O O O Si Si Hf O O Hf Hf O O O O Hf O O O O O Hf O Hf O O O O Hf O O Hf O Hf O Hf O O O O O O Hf O O O O Hf Hf Hf O Hf O O Hf O O O Hf O Hf O O O Hf Hf O O Hf O Hf O O O Hf O Hf O Rb Rb O Rb O Rb O Y O Rb O Y O Rb", "tags": "00101010110110110010100000011110010101010110100010100010111100111010101121212222121221211112112121121212221122221211212211212212212211211112121111111111111111", "positions_angstrom": [[5.346, 7.885, 5.802], [6.791, 5.822, 6.203], [6.611, 10.147, 10.563], [0.037, 2.566, 7.018], [6.16, 5.65, 12.7], [3.437, 4.273, 8.437], [8.859, 5.621, 12.426], [1.665, 0.792, 6.05], [3.759, 9.382, 12.813], [7.547, 1.923, 10.612], [1.586, 2.216, 6.812], [7.344, 4.847, 10.36], [1.258, 9.602, 10.459], [2.336, 8.826, 7.548], [7.77, 0.526, 9.829], [1.783, 3.52, 10.231], [7.77, 0.373, 6.65], [4.191, 5.452, 6.178], [7.61, 3.41, 12.688], [1.474, 7.513, 8.025], [5.466, 1.944, 12.409], [8.383, 5.905, 6.472], [7.542, 0.557, 8.246], [5.347, 9.317, 7.998], [9.937, 8.491, 6.262], [5.214, 8.133, 9.113], [2.143, 9.734, 6.187], [0.313, 3.826, 12.364], [5.292, 8.853, 12.53], [3.853, 8.546, 9.894], [0.058, 10.456, 11.114], [5.153, 6.782, 8.198], [8.458, 3.424, 8.337], [2.781, 2.609, 12.436], [2.932, 2.97, 9.252], [3.581, 0.21, 11.865], [5.375, 6.476, 6.6], [7.851, 8.65, 12.336], [8.534, 5.994, 8.097], [2.758, 8.25, 12.109], [9.028, 3.075, 6.839], [7.82, 0.757, 13.009], [9.891, 4.967, 10.099], [8.937, 9.77, 6.351], [0.903, 6.352, 12.011], [9.098, 7.178, 5.725], [3.725, 9.862, 5.746], [1.899, 6.135, 7.245], [9.27, 10.465, 10.132], [8.52, 4.809, 9.207], [6.506, 8.802, 11.475], [2.922, 4.879, 7.006], [5.168, 9.394, 6.37], [10.449, 7.977, 7.716], [8.575, 9.79, 13.254], [0.84, 8.941, 5.483], [6.276, 7.727, 10.272], [0.624, 1.443, 11.373], [10.092, 9.942, 12.595], [1.342, 2.853, 11.637], [6.382, 10.398, 5.937], [2.355, 1.893, 8.198], [2.353, 8.408, 10.541], [4.072, 2.286, 10.187], [7.1, 1.984, 12.182], [8.192, 1.866, 6.142], [4.015, 1.743, 11.731], [2.261, 3.598, 6.214], [1.748, 7.235, 9.59], [8.988, 4.465, 5.987], [10.291, 5.316, 11.68], [7.406, 4.958, 12.045], [3.929, 2.41, 24.092], [6.731, 7.715, 20.758], [2.64, 4.164, 24.462], [5.511, 7.723, 18.764], [1.264, 4.162, 22.992], [0.142, 9.413, 22.696], [7.921, 5.906, 22.502], [7.916, 9.408, 22.501], [6.207, 8.033, 16.935], [3.926, 9.41, 24.093], [1.574, 2.229, 18.665], [5.395, 5.912, 22.694], [5.08, 7.661, 24.513], [7.051, 4.144, 20.699], [2.668, 9.411, 22.51], [5.593, 4.254, 18.904], [4.091, 4.199, 20.477], [8.11, 2.507, 17.303], [1.297, 9.418, 18.931], [7.886, 7.659, 24.454], [9.29, 0.504, 20.417], [1.52, 7.65, 20.875], [1.263, 7.664, 22.994], [3.98, 7.675, 20.344], [2.635, 0.661, 24.464], [2.845, 9.42, 20.328], [1.532, 4.157, 20.704], [3.932, 5.91, 24.09], [9.313, 7.678, 20.852], [6.515, 4.162, 22.987], [3.983, 0.678, 20.74], [10.326, 7.663, 24.517], [5.082, 4.161, 24.515], [2.638, 7.664, 24.465], [6.744, 0.606, 20.938], [7.115, 1.092, 16.326], [9.174, 9.41, 24.085], [2.671, 5.914, 22.509], [0.144, 2.413, 22.696], [5.39, 9.413, 22.697], [6.782, 6.04, 18.873], [9.176, 2.412, 24.086], [5.367, 0.659, 19.333], [0.259, 0.702, 19.001], [5.078, 0.662, 24.517], [2.846, 2.48, 20.315], [7.884, 0.664, 24.45], [10.324, 0.662, 24.514], [0.195, 7.57, 19.333], [4.366, 2.373, 18.755], [7.887, 4.164, 24.463], [4.339, 5.86, 18.532], [6.507, 0.663, 22.985], [7.918, 2.42, 22.502], [8.131, 9.309, 20.364], [0.147, 5.914, 22.701], [10.329, 4.16, 24.516], [1.487, 0.73, 20.837], [1.261, 0.662, 22.992], [9.176, 5.91, 24.088], [6.76, 9.616, 18.896], [9.531, 0.815, 17.418], [6.51, 7.662, 22.984], [9.212, 8.789, 18.571], [2.942, 5.905, 20.208], [4.207, 9.591, 18.705], [9.601, 3.721, 16.661], [2.67, 2.409, 22.51], [8.029, 6.062, 20.397], [5.392, 2.413, 22.696], [8.093, 2.209, 20.503], [9.408, 2.825, 19.204], [0.916, 7.85, 14.243], [10.114, 2.043, 14.53], [6.89, 2.094, 18.954], [7.98, 5.91, 16.042], [3.418, 9.493, 14.33], [4.366, 1.191, 15.84], [8.723, 9.352, 14.767], [0.392, 4.2, 18.434], [6.572, 3.889, 17.188], [4.903, 6.989, 14.822], [1.582, 6.165, 18.656], [7.902, 9.664, 16.86], [9.538, 5.813, 19.117], [3.943, 5.569, 11.165]]}, "structure_after_r2SCAN": {"cell_angstrom": [10.5, 10.5, 30.0], "elements": "O O O O O O O O Si O Si O O O Si O Si O O Si O Si O O Si Si Si O O O Si O O O Si O Si O O O Si O O O O O O O O Si Si Si Si O Si O O O O Si O O Si O Si O Si O O O Si Si Hf O O Hf Hf O O O O Hf O O O O O Hf O Hf O O O O Hf O O Hf O Hf O Hf O O O O O O Hf O O O O Hf Hf Hf O Hf O O Hf O O O Hf O Hf O O O Hf Hf O O Hf O Hf O O O Hf O Hf O Rb Rb O Rb O Rb O Y O Rb O Y O Rb", "tags": "00101010110110110010100000011110010101010110100010100010111100111010101121212222121221211112112121121212221122221211212211212212212211211112121111111111111111", "positions_angstrom": [[5.346, 7.885, 5.802], [6.791, 5.822, 6.203], [6.649, 10.189, 10.591], [0.037, 2.566, 7.018], [6.178, 5.821, 12.636], [3.437, 4.273, 8.437], [8.872, 5.709, 12.366], [1.665, 0.792, 6.05], [3.73, 9.376, 12.818], [7.496, 2.006, 10.564], [1.586, 2.216, 6.812], [7.34, 4.9, 10.334], [1.275, 9.681, 10.365], [2.336, 8.826, 7.548], [7.767, 0.591, 9.829], [1.783, 3.539, 10.215], [7.77, 0.373, 6.65], [4.191, 5.452, 6.178], [7.582, 3.524, 12.647], [1.474, 7.513, 8.025], [5.474, 1.993, 12.405], [8.383, 5.905, 6.472], [7.542, 0.557, 8.246], [5.347, 9.317, 7.998], [9.937, 8.491, 6.262], [5.214, 8.133, 9.113], [2.143, 9.734, 6.187], [0.324, 3.884, 12.34], [5.258, 8.875, 12.506], [3.858, 8.566, 9.883], [0.089, 10.521, 11.068], [5.153, 6.782, 8.198], [8.458, 3.424, 8.337], [2.805, 2.693, 12.436], [2.932, 2.97, 9.252], [3.559, 0.262, 11.946], [5.375, 6.476, 6.6], [7.823, 8.732, 12.408], [8.534, 5.994, 8.097], [2.709, 8.309, 12.067], [9.028, 3.075, 6.839], [7.884, 0.877, 12.92], [9.9, 4.962, 10.077], [8.937, 9.77, 6.351], [0.927, 6.383, 11.956], [9.098, 7.178, 5.725], [3.725, 9.862, 5.746], [1.899, 6.135, 7.245], [9.298, 10.598, 10.099], [8.52, 4.809, 9.207], [6.504, 8.839, 11.492], [2.922, 4.879, 7.006], [5.168, 9.394, 6.37], [10.449, 7.977, 7.716], [8.612, 9.919, 13.206], [0.84, 8.941, 5.483], [6.296, 7.779, 10.266], [0.667, 1.482, 11.415], [10.111, 9.939, 12.51], [1.361, 2.905, 11.637], [6.382, 10.398, 5.937], [2.355, 1.893, 8.198], [2.348, 8.467, 10.498], [4.06, 2.272, 10.187], [7.1, 2.091, 12.147], [8.192, 1.866, 6.142], [4.017, 1.781, 11.749], [2.261, 3.598, 6.214], [1.745, 7.265, 9.587], [8.988, 4.465, 5.987], [10.298, 5.359, 11.646], [7.402, 5.069, 12.013], [3.926, 3.328, 23.792], [6.719, 8.627, 20.473], [2.637, 5.081, 24.162], [5.482, 8.649, 18.48], [1.261, 5.079, 22.692], [0.139, 10.33, 22.396], [7.918, 6.823, 22.202], [7.913, 10.324, 22.201], [6.074, 8.987, 16.627], [3.923, 10.328, 23.793], [1.619, 3.157, 18.375], [5.392, 6.828, 22.394], [5.077, 8.578, 24.213], [7.053, 5.042, 20.352], [2.665, 10.328, 22.21], [5.583, 5.185, 18.622], [4.104, 5.147, 20.211], [8.076, 3.379, 16.94], [1.234, 10.339, 18.65], [7.883, 8.576, 24.154], [9.273, 1.38, 20.135], [1.518, 8.565, 20.575], [1.26, 8.58, 22.694], [3.962, 8.605, 20.014], [2.632, 1.578, 24.164], [2.805, 10.351, 20.026], [1.541, 5.08, 20.409], [3.929, 6.828, 23.79], [9.313, 8.581, 20.579], [6.512, 5.079, 22.687], [3.969, 1.596, 20.467], [10.323, 8.58, 24.217], [5.079, 5.078, 24.215], [2.635, 8.581, 24.166], [6.734, 1.524, 20.644], [7.24, 1.954, 15.869], [9.171, 10.328, 23.785], [2.668, 6.832, 22.209], [0.141, 3.33, 22.396], [5.387, 10.33, 22.397], [6.77, 6.99, 18.567], [9.173, 3.329, 23.786], [5.354, 1.578, 19.07], [0.253, 1.682, 18.752], [5.075, 1.579, 24.217], [2.868, 3.415, 20.038], [7.882, 1.58, 24.15], [10.322, 1.579, 24.214], [0.173, 8.468, 19.053], [4.416, 3.319, 18.525], [7.884, 5.081, 24.163], [4.324, 6.754, 18.212], [6.504, 1.58, 22.685], [7.915, 3.337, 22.202], [8.116, 10.202, 20.077], [0.144, 6.831, 22.401], [10.326, 5.077, 24.216], [1.482, 1.656, 20.54], [1.258, 1.579, 22.692], [9.173, 6.827, 23.788], [6.722, 10.517, 18.608], [9.514, 1.647, 17.175], [6.507, 8.58, 22.684], [9.125, 9.578, 18.276], [2.928, 6.824, 19.924], [4.158, 10.548, 18.408], [9.631, 4.556, 16.38], [2.667, 3.326, 22.21], [8.017, 6.976, 20.098], [5.389, 3.33, 22.397], [8.095, 3.1, 20.194], [9.493, 3.672, 18.965], [0.886, 7.894, 14.186], [10.124, 2.332, 14.52], [6.956, 2.898, 18.599], [8.134, 6.891, 15.941], [3.375, 9.395, 14.334], [4.408, 0.988, 15.66], [8.797, 9.633, 14.75], [0.402, 5.089, 18.15], [6.585, 4.806, 16.911], [4.912, 6.961, 15.043], [1.568, 7.065, 18.372], [7.884, 10.502, 16.625], [9.526, 6.689, 18.832], [3.847, 5.614, 11.288]]}, "run_times": ["melt and quench of 2 cells with the learned potential PET-MAD, 64 runs (158 atoms): 3,027 to 5,849 s each on 4 vCPUs (AMD EPYC).", "r²SCAN relaxation, 123 runs (158 atoms): 144 to 1,060 s each on 16 vCPUs (AMD EPYC, Intel Xeon).", "HSE06 single point, 4 runs (158 atoms): 428 to 952 s each on 16 vCPUs (AMD EPYC, Intel Xeon)."]}